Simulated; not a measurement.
{"formula": "Cs2PbBr2F2", "space_group": "I4/mmm", "property": "spin–orbit splittings at the band edges", "method": {"name": "r²SCAN with spin–orbit coupling", "program": "dft", "known_error": "In our tests on 11 semiconductors with no atom heavier than tellurium, r²SCAN's split-off energies were typically 5% under the measured ones (in Carrier and Wei, arXiv:cond-mat/0403409), while its gaps are usually too narrow, and its spin splittings have had only one test against measurement (Sakano et al., arXiv:1205.3005)."}, "notes": ["The bands, and so the gap, were made self-consistent with spin–orbit coupling, with no atom moved.", "The crystal has an inversion, which with time reversal keeps every level twofold, so no band's spins are split.", "Coordinates of k are in the reciprocal axes of the conventional cell.", "The remaining notes are on the crystal's structure and ground state.", "Without spin–orbit coupling, the gap in r²SCAN+rVV10 of a halide of Tl or Pb is typically about 10% too narrow.", "With spin–orbit coupling a gap in r²SCAN+rVV10 is usually too narrow, so it needn't be nearer the real one than the gap without."], "values": {"r²SCAN_gap_without_the_coupling_eV": 3.64, "r²SCAN_gap_with_the_coupling_eV": 2.77, "valence_top_at": "near k = (0.5, 0.5, 0.33)", "conduction_bottom_at": "near k = (0.5, 0.5, 0.33)", "valence_spin_splitting_meV": 0, "valence_spin_splitting_coefficient_α_eV_Å": 0, "conduction_spin_splitting_meV": 0, "conduction_spin_splitting_coefficient_α_eV_Å": 0}, "structure": {"cell": {"a": 4.929, "c": 17.57}, "sites": [["Cs", "4e", 0, 0, 0.3763], ["Pb", "2a", 0, 0, 0], ["Br", "4e", 0, 0, 0.1718], ["F", "4c", 0, 0.5, 0]], "relaxed_in": "r²SCAN+rVV10", "starting_structure": "a calculated one from the Alexandria database"}, "ground_state": {"method": "r²SCAN+rVV10", "program": "dft", "energy_above_hull_meV_per_atom": 40, "magnetic_order": "none"}, "notes_on_the_results": {"notes": ["Without the coupling, the conduction edge at the zone-boundary point k = (0.5, 0.5, 0) has three levels within 918 meV. With it, the second pair of levels there lies 1.32 eV higher than the first, and the third 1.96 eV higher. The closest fit to one threefold level has a split-off energy of 1.51 eV. That doesn't count as a value, since levels so far apart may be unrelated, and fit by chance.", "Without the coupling, the valence edge isn't a threefold level that lies clear of the other bands, so it gets no split-off energy."]}, "run_times": {"this_property": ["r²SCAN single point, 2 runs (7 atoms): 6 s (75 k-points) and 13 s (243 k-points) on 4 vCPUs (Intel Xeon).", "r²SCAN single point with band energies, 3 runs (7 atoms, 75 k-points): from 7 s (bands at 10 k-points) to 15 s (bands at 51 k-points) on 4 vCPUs (Intel Xeon), summing to 30 s.", "r²SCAN+SOC single point with band energies (7 atoms, 75 k-points, with a search for the band edges over many further k-points): 8 s on 16 vCPUs (Intel Xeon).", "Together these used 5.4 vCPU-minutes."]}}